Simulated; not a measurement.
{"formula": "TiNi15Zn4", "space_group": "P4/mmm", "property": "Bader charges", "method": {"name": "r²SCAN, with Bader's analysis of the density", "program": "our DFT code", "known_error": "In our tests on over 100 crystals, our DFT code's and VASP's mean charges of an element differed by 0.01 e in the median, and by about 0.3 e at most, in perchlorates, where our DFT code's match a calculation with all the electrons."}, "notes": ["Sites are numbered by element in the order of the structure's list, and are given only where an element's atoms differ by 0.05 e or more.", "A Bader charge is not an oxidation state: in a salt it's usually smaller, and in an alloy it also counts how the atoms share the space.", "Our own script averages the atoms' charges, and gives any maximum of the density on a bond between two like atoms of a non-metal or metalloid to those atoms.", "Electrons between the atoms, as in an electride, count as an atom's unless the density has a maximum there.", "The remaining notes are on the crystal's structure and ground state.", "r²SCAN can give a metal moments that are too large, or that the real one lacks, and can choose the wrong order."], "caution": "The crystal's structure or ground state is in some doubt; see the notes after the results.", "structure": {"cell": {"a": 3.545, "c": 17.652}, "sites": [["Ti", "1a", 0, 0, 0], ["Ni", "1c", 0.5, 0.5, 0], ["Ni", "2e", 0, 0.5, 0.5], ["Ni", "2h", 0.5, 0.5, 0.201], ["Ni", "2h", 0.5, 0.5, 0.4006], ["Ni", "4i", 0, 0.5, 0.1014], ["Ni", "4i", 0, 0.5, 0.3008], ["Zn", "2g", 0, 0, 0.2019], ["Zn", "2g", 0, 0, 0.4004]], "relaxed_in": "r²SCAN", "starting_structure": "a calculated one from the Alexandria database"}, "values": {"mean_charges_e": {"Ti": 1.45, "Ni": -0.18, "Zn": 0.32}, "charges_of_unlike_sites_e": {"Ni1": -0.46, "Ni2": -0.11, "Ni3": -0.1, "Ni4": -0.11, "Ni5": -0.3, "Ni6": -0.11}, "mean_basin_volumes_Å3": {"Ti": 8.7, "Ni": 11.4, "Zn": 10.4}}, "ground_state": {"method": "r²SCAN", "program": "our DFT code", "energy_above_hull_meV_per_atom": 13, "magnetic_order": "ferromagnetic", "kind_of_order_is_decided_in_this_method": false}, "notes_on_the_results": {"notes": ["The remaining notes are on the crystal's structure and ground state.", "The magnetic order is undecided, since the lowest states are too close to rank with confidence."]}, "run_times": {"this_property": ["Our DFT code, r²SCAN single point with Bader charges (20 atoms, 968 k-points, spin-polarised): 3.5 min on 16 vCPUs (Intel Xeon)."]}}